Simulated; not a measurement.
{"formula": "Na6TlSb4", "space_group": "C2/c", "property": "band gap", "method": {"name": "HSE06, without phonons or spin–orbit coupling", "program": "dft", "known_error": "In our tests HSE06 closed several narrow gaps, of up to 0.3 eV, and an optical one of 0.75 eV. A zero can also be false where the real crystal has a lower symmetry."}, "caution": "Some of these results are doubtful; see the notes after them.", "structure": {"cell": {"a": 14.646, "b": 10.596, "c": 17.663, "beta": 113.22}, "sites": [["Na", "8f", 0.0219, 0.1199, 0.0679], ["Na", "8f", 0.077, 0.3522, 0.5973], ["Na", "8f", 0.1101, 0.3648, 0.2308], ["Na", "8f", 0.1191, 0.1146, 0.7437], ["Na", "8f", 0.1905, 0.3344, 0.0491], ["Na", "8f", 0.1929, 0.1268, 0.4003], ["Tl", "8f", 0.0856, 0.3698, 0.8288], ["Sb", "8f", 0.0851, 0.1322, 0.915], ["Sb", "8f", 0.1031, 0.3929, 0.4296], ["Sb", "8f", 0.2078, 0.0929, 0.5965], ["Sb", "8f", 0.2385, 0.117, 0.2206]], "relaxed_in": "r²SCAN+rVV10", "starting_structure": "a measured one from the Crystallography Open Database"}, "values": {"band_gap_eV": 0.0, "band_gap_with_spin_orbit_eV": null}, "ground_state": {"method": "r²SCAN+rVV10", "program": "dft", "energy_above_hull_meV_per_atom": 61, "band_gap_eV": 0.0, "band_gap_with_spin_orbit_eV": 0.0, "magnetic_order": "none"}, "notes_on_the_results": {"notes": ["The valence and conduction bands overlap, by at least 0.08 eV.", "With spin–orbit coupling a gap may open where bands touch or cross.", "HSE06 with spin–orbit coupling gave no result. By the plan of the DFT code, the quick way to the hybrid's levels with spin–orbit coupling needs more memory than this cell's run had here, and no run with more gave a result. Another build or program may need far less.", "The remaining notes are on the crystal's structure and ground state.", "The crystal's relaxation moved far from the starting structure.", "The ground state's bands, in r²SCAN+rVV10, touch or overlap only slightly, and that functional can close a real gap."]}, "run_times": {"this_property": ["HSE06 single point with band energies, 2 runs (44 atoms): 97 s (4 k-points, bands at 8 k-points) and 2.5 min (9 k-points, bands at 3 k-points) on 32 vCPUs (Intel Xeon).", "The DFT code, check of an input that wasn't run, unfinished: 81 s on 32 vCPUs (Intel Xeon).", "Together these used 2.9 vCPU-hours."]}}